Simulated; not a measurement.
{"formula": "La3ScMg4", "space_group": "P4/mmm", "property": "plasma frequency and Fermi velocity", "method": {"name": "r²SCAN", "program": "The DFT code and BoltzTraP2 26.3.1", "known_error": "In our tests on 28 metals, its plasma frequencies missed the measured ones by 13% in the median and were mostly too high, most of all in the magnets Fe and FeSn, at 1.7 and 2.6 times the measured."}, "notes": ["BoltzTraP2 interpolated the bands from 225 irreducible k-points. The sums over the Fermi surface are at 300 K, without spin–orbit coupling. The plasma frequency is Drude's, unscreened. All electrons are taken to have one mean free path λ, which isn't calculated. Correlations that make electrons heavier are left out.", "These are the figures of the magnetic order that is given, and can change much with that order."], "caution": "The crystal's structure or ground state is in some doubt; see the notes after the results.", "structure": {"cell": {"a": 3.85, "c": 15.857}, "sites": [["La", "1a", 0, 0, 0], ["La", "2g", 0, 0, 0.2634], ["Sc", "1b", 0, 0, 0.5], ["Mg", "2h", 0.5, 0.5, 0.1307], ["Mg", "2h", 0.5, 0.5, 0.3972]], "relaxed_in": "r²SCAN", "starting_structure": "a calculated one from the Alexandria database"}, "values": {"plasma_frequency_eV": 2.43, "rms_fermi_velocity_1e5_m_per_s": 2.91, "resistivity_times_mean_free_path_1e-16_ohm_m2": 27.9, "lowest_plasma_frequency_eV": 1.74, "highest_plasma_frequency_eV": 2.71, "resistivity_times_mean_free_path_along_best_axis_1e-16_ohm_m2": 22.3, "resistivity_times_mean_free_path_along_worst_axis_1e-16_ohm_m2": 55.8, "spin_polarisation_of_current_percent": -20}, "ground_state": {"method": "r²SCAN", "program": "dft", "energy_above_hull_meV_per_atom": 36, "magnetic_order": "ferrimagnetic", "kind_of_order_is_decided_in_this_method": false}, "notes_on_the_results": {"notes": ["The plasma frequency is 2.71 eV in the ab plane and 1.74 along c, with a root mean square of 2.43.", "The resistivity times λ is 22.3 × 10⁻¹⁶ Ω m² in the ab plane and 55.8 along c, with a harmonic mean of 27.9.", "The mean plasma frequency is 1.53 eV for the majority spin and 1.88 eV for the minority spin, which add in squares. In these sums the two spins have 0.43 and 0.35 states per eV and atom, with root-mean-square velocities of 2.47 and 3.39 × 10⁵ m/s. With one relaxation time, the current's spin polarisation is 20%, in favour of the minority spin.", "The remaining notes are on the crystal's structure and ground state.", "The magnetic order is undecided, since the lowest states are too close to rank with confidence. DFT often gives a metal weak moments that the real one lacks, so this one's may not be real."]}, "run_times": {"this_property": ["r²SCAN single point with band energies, 5 runs (8 atoms, 400 k-points, spin-polarised): from 25 s (bands at 44 k-points) to 50 s (bands at 320 k-points) on 16 vCPUs (AMD EPYC), summing to 3.0 min.", "BoltzTraP2, band interpolation and Boltzmann transport, 3 runs (8 atoms, 17 bands): from 5 s (44 irreducible k-points) to 5 s (225 irreducible k-points) on 4 vCPUs (AMD EPYC), summing to 15 s.", "Together these used 50 vCPU-minutes."]}}